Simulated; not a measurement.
{"formula": "Sc2Fe3Si", "space_group": "P6_3/mmc", "property": "pair of antisites", "of": {"defect": "Fe and Si on each other's sites", "charge": 0}, "method": {"name": "r²SCAN supercell, relaxed in a fixed cell", "program": "dft", "known_error": "It wasn't checked against measurement; in our tests larger cells changed it by up to 0.52 eV, and may change it by more where the two atoms aren't neighbours or leave their sites."}, "notes": ["Two nearby atoms of unlike elements, from among Fe, Sc and Si, were exchanged in an antiferromagnetic supercell of 48 atoms that repeats every 9.5 Å, and all atoms were relaxed in the fixed cell.", "The remaining notes are on the crystal's structure and ground state.", "r²SCAN can give a metal moments that are too large, or that the real one lacks, and can choose the wrong order."], "structure": {"cell": {"a": 4.994, "c": 8.051}, "sites": [["Sc", "4f", "1/3", "2/3", 0.0607], ["Fe", "6h", 0.8297, 0.6594, 0.25], ["Si", "2a", 0, 0, 0]], "relaxed_in": "r²SCAN", "starting_structure": "a calculated one from the Materials Project"}, "values": {"energy_to_exchange_two_nearby_atoms_eV": 1.25}, "ground_state": {"method": "r²SCAN", "program": "dft", "energy_above_hull_meV_per_atom": 0, "magnetic_order": "antiferromagnetic"}, "notes_on_the_results": {"notes": ["The cheapest pair is Fe–Si (2.49 Å), whose exchange takes 1.25 eV.", "The mean distance to the atoms that were nearest to each site goes from 2.50 to 2.53 Å with Si on Fe's site (5 Fe and 1 Si, which end at 2.44 to 2.63 Å) and from 2.49 to 2.49 Å with Fe on Si's site (1 Si and 5 Fe, which end at 2.42 to 2.58 Å).", "The exchanged atoms' moments: Fe +2.6 μB, against −2.4 on its own site. Each is counted in a sphere whose size follows the atom's shortest bond, so part of a change can come from that. It has a net moment of 4.07 μB.", "A learned potential (PET-OMat) gave DFT its first guess, and found no other low minimum by pushing the atoms around this pair, leaving aside any in which it goes back. Further pairs were relaxed only with that potential, which puts Fe–Sc (2.93 Å), Fe–Sc (2.87 Å) and Sc–Si (2.92 Å) higher, though it can misrank them."]}, "run_times": {"this_property": ["The learned potential PET-OMat, relaxations of a supercell with an antisite pair (48 atoms, 4 defect positions): 22 s on 16 vCPUs (AMD EPYC).", "r²SCAN relaxation in a fixed cell, 3 runs (48 atoms, 3×3×3 k-mesh, spin-polarised): from 1.8 min (4 steps) to 2.2 min (5 steps) on 16 vCPUs (AMD EPYC), summing to 5.9 min.", "r²SCAN single point, 3 runs (spin-polarised): from 34 s (12 atoms, 864 k-points) to 8.7 min (48 atoms, 6×6×6 k-mesh) on 16 vCPUs (AMD EPYC), summing to 11 min.", "r²SCAN single point (12 atoms, 108 k-points, spin-polarised): 25 s on 4 vCPUs (AMD EPYC).", "Together these used 4.6 vCPU-hours.", "Its runs, timed or not, include those on the perfect crystal."]}}